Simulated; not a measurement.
{"series": "N2H4* + F* → NH2NH* + HF* on Rh(111)", "what_changes": "the layer that covers the face", "about": "These values are gathered from the members' own records, and the series may have further members that aren't given here. A pair of members is compared in the methods that have both. The methods disagree on it if two put it in opposite orders, each by more than any stated margin, and it's otherwise too close to tell if one is within that margin. Signs are counted likewise. A percentage is null where the mean size is within the margin. Agreement between methods doesn't show that they're right.", "quantities": [{"quantity": "the top above the reactants, in eV", "methods_and_checks": ["Plane-wave PAW DFT. rev-vdW-DF2 made the structures and vibrations, from starts that learned potentials proposed, and r²SCAN+rVV10, optB88-vdW and RPBE are single points on those structures. optB88-vdW is close kin to rev-vdW-DF2, so their agreement shows little. RPBE has no dispersion, so it binds large fragments too weakly, to the slab and to each other. A star marks what is adsorbed. Energies are electronic, with no zero-point energy unless they say so. PET-MAD ran with D3 dispersion. A covered cell keeps its whole layer, and no barrier to getting through that is counted. Against 15 barriers of small molecules on Ru, Rh, Ir and NiAl, derived from measurements (three are those of functionals that match molecular beams, one of them RPBE), the mean absolute error was 0.41 eV (46% of the mean size) in rev-vdW-DF2, 0.50 (55%) in r²SCAN+rVV10, 0.35 (39%) in optB88-vdW and 0.16 (18%) in RPBE. On average rev-vdW-DF2 put the 7 from the gas 0.56 eV (77%) too low, the 5 splittings on the surface 0.29 eV (31%) too low and the 3 recombinations 0.28 eV (22%) too high. In rev-vdW-DF2, 29 differences between them of over 0.2 eV (0.87 on average) were 58% off, and 86% had the right sign. So rev-vdW-DF2 missed our pass mark (0.2 eV and 25%, with differences under 50% off and 85% right in sign). RPBE met it. Trends between faces are barely tested. No measured case had a halogen, a precursor or a large ligand, or was on Mo or a silicide. That check is of clean faces. Among spectators only two values were checked, water's binding among O on Ru and CO's barrier to burning among O on Rh (with 0.44 of a layer, against the measured 0.5), and the mean absolute error was 0.18 eV (20% of the mean size) in rev-vdW-DF2, 0.33 (37%) in r²SCAN+rVV10, 0.18 (21%) in optB88-vdW and 0.27 (30%) in RPBE. These are too few for a pass."], "members": [{"member": "none", "rev-vdW-DF2": 0.03, "r²SCAN+rVV10": 0.19, "optB88-vdW": 0.04, "RPBE": -0.2}, {"member": "F*, 10 in the cell, or 9.9 a nm²", "note": "Its own record lists doubts.", "rev-vdW-DF2": 0.62, "r²SCAN+rVV10": 0.7, "optB88-vdW": 0.64, "RPBE": 0.55}], "agreement": {"margin": 0.05, "all methods but RPBE": {"on_each_member's_sign": {"agree": 1, "disagree": 0, "too_close_to_tell": 1}, "on_each_pair's_order": {"agree": 1, "disagree": 0}}, "all methods": {"on_each_member's_sign": {"agree": 1, "disagree": 1}, "on_each_pair's_order": {"agree": 1, "disagree": 0}}, "r²SCAN+rVV10 against rev-vdW-DF2": {"on_each_member's_sign": {"agree": 1, "disagree": 0, "too_close_to_tell": 1}, "on_each_pair's_order": {"agree": 1, "disagree": 0}, "mean_difference": 0.12, "mean_absolute_difference_as_percent_of_the_mean_size": 36.9, "mean_absolute_difference_in_changes_between_members_as_percent_of_their_mean_size": 13.6}, "optB88-vdW against rev-vdW-DF2": {"on_each_member's_sign": {"agree": 1, "disagree": 0, "too_close_to_tell": 1}, "on_each_pair's_order": {"agree": 1, "disagree": 0}, "mean_difference": 0.015, "mean_absolute_difference_as_percent_of_the_mean_size": 4.6, "mean_absolute_difference_in_changes_between_members_as_percent_of_their_mean_size": 1.7}, "RPBE against rev-vdW-DF2": {"on_each_member's_sign": {"agree": 1, "disagree": 0, "too_close_to_tell": 1}, "on_each_pair's_order": {"agree": 1, "disagree": 0}, "mean_difference": -0.15, "mean_absolute_difference_as_percent_of_the_mean_size": 46.2, "mean_absolute_difference_in_changes_between_members_as_percent_of_their_mean_size": 27.1}}}]}